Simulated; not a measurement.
{"formula": "Rb2CdThO4", "space_group": "P2/m", "property": "refractive index and optical absorption", "method": {"name": "r²SCAN by independent particles, moved to HSE06's gap, without excitons, local fields, phonons or spin–orbit coupling", "program": "our DFT code", "known_error": "In our tests on 54 crystals with direct gaps over 1.2 eV, it missed the refractive index measured below the gap by 3% on average, while Abbe numbers were about a quarter too high, and absorption near the edge was often only half the measured."}, "notes": ["The onsets share the error of HSE06's gap. In our tests on 31 oxides and halides of Zn, Cd, Ga, In, Ge, Sn or Sb, HSE06's gap was nearly always narrower than the measured one, by 0.55 eV on average.", "The remaining notes are on the crystal's structure and ground state.", "The gap in r²SCAN is typically 20 to 30% too narrow, by our tests.", "With spin–orbit coupling a gap in r²SCAN is usually too narrow, so it needn't be nearer the real one than the gap without."], "values": {"refractive_index_at_long_wavelengths": 1.89, "electronic_permittivity": 3.56, "refractive_index_at_589_nm": 1.93, "refractive_index_at_589_nm_by_polarisation": {"nearly perpendicular to the ab plane": 1.87, "at 9° from a": 1.94, "along b": 1.96}, "birefringence_at_long_wavelengths": 0.082, "birefringence_at_589_nm": 0.09, "abbe_number": 33, "onset_of_direct_absorption_at_1_per_μm_eV": 4.08, "onset_above_band_gap_eV": 0.51, "onset_of_direct_absorption_at_10_per_μm_eV": 5.17, "direct_absorption_at_589_nm_per_μm": 0, "efficiency_of_an_ideal_solar_cell_0.5_μm_thick_by_direct_absorption_percent": 0.0}, "structure": {"cell": {"a": 6.05, "b": 3.635, "c": 6.905, "beta": 108.55}, "sites": [["Rb", "1a", 0, 0, 0], ["Rb", "1e", 0.5, 0.5, 0], ["Cd", "1f", 0, 0.5, 0.5], ["Th", "1g", 0.5, 0, 0.5], ["O", "2m", 0.2364, 0, 0.6795], ["O", "2n", 0.2907, 0.5, 0.3107]], "relaxed_in": "r²SCAN", "starting_structure": "a calculated one from the Alexandria database"}, "ground_state": {"method": "r²SCAN", "program": "our DFT code", "energy_above_hull_meV_per_atom": 46, "magnetic_order": "none"}, "repeats": [{"of": "an absorption spectrum", "report": ["Optical spectrum by independent particles, in VASP with r²SCAN, on the structure that r²SCAN relaxed in our DFT code, without excitons, local fields, phonons or spin–orbit coupling. It takes from our DFT code what the highest bands add to ε₁. VASP's own direct gap at our DFT code's k-point is 3.07 eV, against 3.08 in our DFT code. VASP's spectrum is moved to the first run's gaps in HSE06, which weren't repeated here. VASP's usual k-meshes left some of the spectrum's values unsettled, so they are all from a denser run.", "It gives: Kane energy of the transition across the least direct gap, 0.00 eV; photon energy at which absorption reaches 1 per μm, 4.13 eV; height of the onset of absorption above the band gap, 0.56 eV; absorption coefficient at 589 nm, 0.00 per μm; spread of the onset of absorption between polarisations, 0.56 eV; refractive index at 589 nm, 1.93; birefringence at 589 nm, 0.089; electronic permittivity by independent particles, 3.58; Abbe number, 33.5; long-wave birefringence by independent particles, 0.081; limiting solar efficiency of a film 500 nm thick, 0.0%."]}], "notes_on_the_results": {"notes": ["Every transition is moved up by 0.85 eV, which makes the least direct gap 3.93 eV, as in HSE06. The band gap in HSE06 is 3.57 eV, and without phonons nothing is absorbed between the two.", "The transition across r²SCAN's least direct gap, at Γ, is weak: its Kane energy 2|p|²/m is 0.73 eV, as a mean over polarisations. That is summed over the 2 transitions within about 0.03 eV of the lowest. The first transition at that point whose mean Kane energy is 1 eV or more lies 0.32 eV higher.", "Some polarisation reaches 1 per μm at 3.97 eV, and at 4.59 eV all of them do, a spread of 0.62 eV. The first polarisation lies at 3° from a and the last along b, 90° apart.", "Up to 11 eV, the mean ε₂, smoothed by 0.1 eV, has a peak of 4.3 at 8.4 eV.", "Spin–orbit coupling, which is left out, narrows the band gap by 0.10 eV, but hardly changes the least direct one."]}, "run_times": {"this_property": ["Our DFT code, HSE06 single point with band energies (8 atoms, 72 k-points, bands at 5 k-points): 11 s on 16 vCPUs (Intel Xeon).", "Our DFT code, r²SCAN single point with independent-particle optics (8 atoms, 120 k-points, 60-point k-mesh for the optics, 79 bands, k·p interpolation between the k-points): 46 s on 4 vCPUs (Intel Xeon).", "Our DFT code, r²SCAN single point with independent-particle optics (8 atoms, 120 k-points, 1 k-point for the optics, 27 empty bands): 18 s on 4 vCPUs (Intel Xeon).", "Together these used 7.2 vCPU-minutes."]}}